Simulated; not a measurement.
{"series": "The resistance that guests add to the Σ3 (112)[1-10] symmetric tilt boundary of NiAl (CsCl type)", "what_changes": "the guest", "about": "These values are gathered from the members' own records, and the series may have further members that aren't given here. A pair of members is compared in the methods that have both. The methods disagree on it if two put it in opposite orders, each by more than any stated margin, and it's otherwise too close to tell if one is within that margin. Signs are counted likewise. A percentage is null where the mean size is within the margin. Agreement between methods doesn't show that they're right.", "quantities": [{"quantity": "the added specific resistance at 1.24 guests per nm², in fΩ m²", "methods_and_checks": [{"for": ["Ag in place of Al", "Ag in place of Ni", "Al in place of Ni", "B as an interstitial", "C as an interstitial", "Cl in place of Al", "Cl in place of Ni", "Cu in place of Al", "Cu in place of Ni", "F as an interstitial", "H as an interstitial", "Mg in place of Al", "Mg in place of Ni", "Mo in place of Al", "Mo in place of Ni", "N as an interstitial", "Ni in place of Al", "O as an interstitial", "P in place of Al", "P in place of Ni", "Ru in place of Al", "Ru in place of Ni", "S in place of Al", "S in place of Ni", "Si in place of Al", "Si in place of Ni", "Sn in place of Al", "Sn in place of Ni", "Ta in place of Al", "Ta in place of Ni", "Ti in place of Al", "Ti in place of Ni", "W in place of Al", "W in place of Ni", "Zn in place of Al", "Zn in place of Ni"], "about": "Landauer transmission from plane-wave DFT, in r²SCAN, PBEsol and LAK (the meta-GGA of Lebeda, Aschebrock and Kümmel), across one flat, ordered boundary that r²SCAN relaxed from potentials' proposals. The resistance leaves out the perfect crystals' ballistic one. We found no usable measurement of what a known amount of an impurity adds to a boundary's resistance. On elemental metals' clean boundaries this method missed its lab check, as in earlier studies, since real polycrystals resisted up to several times as much. The guests are an ordered array, relaxed from the lowest site that a dilute search found."}, {"for": ["Co in place of Al", "Co in place of Ni", "Mn in place of Al", "Mn in place of Ni"], "about": "The resistance leaves out the perfect crystals' ballistic one. We found no usable measurement of what a known amount of an impurity adds to a boundary's resistance. On elemental metals' clean boundaries this method missed its lab check, as in earlier studies, since real polycrystals resisted up to several times as much. The guests are an ordered array, relaxed from the lowest site that a dilute search found."}], "members": [{"member": "Ag in place of Al", "note": "The clean boundary has 0.291 fΩ m² in r²SCAN. In r²SCAN and PBEsol and LAK this cell or the clean one lacks the second, refined self-consistent run, so their difference is less sure.", "r²SCAN": 0.026, "PBEsol": 0.027, "LAK": 0.027}, {"member": "Ag in place of Ni", "note": "The clean boundary has 0.291 fΩ m² in r²SCAN. In r²SCAN and PBEsol and LAK this cell or the clean one lacks the second, refined self-consistent run, so their difference is less sure.", "r²SCAN": 0.004, "PBEsol": 0.004, "LAK": 0.005}, {"member": "Al in place of Ni", "note": "The clean boundary has 0.291 fΩ m² in r²SCAN. In r²SCAN and PBEsol and LAK this cell or the clean one lacks the second, refined self-consistent run, so their difference is less sure.", "r²SCAN": 0.039, "PBEsol": 0.036, "LAK": 0.039}, {"member": "B as an interstitial", "note": "The clean boundary has 0.291 fΩ m² in r²SCAN. In r²SCAN and PBEsol and LAK this cell or the clean one lacks the second, refined self-consistent run, so their difference is less sure.", "r²SCAN": 0.101, "PBEsol": 0.099, "LAK": 0.104}, {"member": "C as an interstitial", "note": "The clean boundary has 0.29 fΩ m² in r²SCAN.", "r²SCAN": 0.088, "PBEsol": 0.087, "LAK": 0.088}, {"member": "Cl in place of Al", "note": "The clean boundary has 0.291 fΩ m² in r²SCAN. In r²SCAN and PBEsol and LAK this cell or the clean one lacks the second, refined self-consistent run, so their difference is less sure.", "r²SCAN": 0.151, "PBEsol": 0.151, "LAK": 0.151}, {"member": "Cl in place of Ni", "note": "The clean boundary has 0.29 fΩ m² in r²SCAN. In LAK this cell or the clean one lacks the second, refined self-consistent run, so their difference is less sure.", "r²SCAN": 0.201, "PBEsol": 0.195, "LAK": 0.207}, {"member": "Co in place of Al", "r²SCAN": 0.064, "PBEsol": 0.131, "LDA": 0.129}, {"member": "Co in place of Ni", "r²SCAN": 0.08, "PBEsol": 0.037, "LDA": 0.036}, {"member": "Cu in place of Al", "note": "The clean boundary has 0.291 fΩ m² in r²SCAN. In r²SCAN and PBEsol and LAK this cell or the clean one lacks the second, refined self-consistent run, so their difference is less sure.", "r²SCAN": 0.02, "PBEsol": 0.02, "LAK": 0.021}, {"member": "Cu in place of Ni", "note": "The clean boundary has 0.291 fΩ m² in r²SCAN. In r²SCAN and PBEsol and LAK this cell or the clean one lacks the second, refined self-consistent run, so their difference is less sure.", "r²SCAN": 0.007, "PBEsol": 0.006, "LAK": 0.007}, {"member": "F as an interstitial", "note": "The clean boundary has 0.291 fΩ m² in r²SCAN. In r²SCAN and PBEsol and LAK this cell or the clean one lacks the second, refined self-consistent run, so their difference is less sure.", "r²SCAN": 0.136, "PBEsol": 0.128, "LAK": 0.149}, {"member": "H as an interstitial", "note": "The clean boundary has 0.29 fΩ m² in r²SCAN.", "r²SCAN": 0.01, "PBEsol": 0.01, "LAK": 0.009}, {"member": "Mg in place of Al", "note": "The clean boundary has 0.291 fΩ m² in r²SCAN. In r²SCAN and PBEsol and LAK this cell or the clean one lacks the second, refined self-consistent run, so their difference is less sure.", "r²SCAN": 0.01, "PBEsol": 0.01, "LAK": 0.01}, {"member": "Mg in place of Ni", "note": "The clean boundary has 0.291 fΩ m² in r²SCAN. In r²SCAN and PBEsol and LAK this cell or the clean one lacks the second, refined self-consistent run, so their difference is less sure.", "r²SCAN": 0.038, "PBEsol": 0.035, "LAK": 0.04}, {"member": "Mn in place of Al", "r²SCAN": 0.047, "PBEsol": 0.073, "LDA": 0.082}, {"member": "Mn in place of Ni", "r²SCAN": 0.141, "PBEsol": 0.156, "LDA": 0.167}, {"member": "Mo in place of Al", "note": "The clean boundary has 0.291 fΩ m² in r²SCAN. In r²SCAN and PBEsol and LAK this cell or the clean one lacks the second, refined self-consistent run, so their difference is less sure.", "r²SCAN": 0.301, "PBEsol": 0.314, "LAK": 0.282}, {"member": "Mo in place of Ni", "note": "The clean boundary has 0.291 fΩ m² in r²SCAN. In r²SCAN and PBEsol and LAK this cell or the clean one lacks the second, refined self-consistent run, so their difference is less sure.", "r²SCAN": 0.323, "PBEsol": 0.318, "LAK": 0.331}, {"member": "N as an interstitial", "note": "The clean boundary has 0.29 fΩ m² in r²SCAN.", "r²SCAN": 0.188, "PBEsol": 0.188, "LAK": 0.186}, {"member": "Ni in place of Al", "note": "The clean boundary has 0.291 fΩ m² in r²SCAN. In r²SCAN and PBEsol and LAK this cell or the clean one lacks the second, refined self-consistent run, so their difference is less sure.", "r²SCAN": 0.062, "PBEsol": 0.06, "LAK": 0.068}, {"member": "O as an interstitial", "note": "The clean boundary has 0.29 fΩ m² in r²SCAN.", "r²SCAN": 0.128, "PBEsol": 0.122, "LAK": 0.136}, {"member": "P in place of Al", "note": "The clean boundary has 0.291 fΩ m² in r²SCAN. In r²SCAN and PBEsol and LAK this cell or the clean one lacks the second, refined self-consistent run, so their difference is less sure.", "r²SCAN": 0.072, "PBEsol": 0.071, "LAK": 0.072}, {"member": "P in place of Ni", "note": "The clean boundary has 0.291 fΩ m² in r²SCAN. In r²SCAN and PBEsol and LAK this cell or the clean one lacks the second, refined self-consistent run, so their difference is less sure.", "r²SCAN": 0.186, "PBEsol": 0.18, "LAK": 0.191}, {"member": "Ru in place of Al", "note": "The clean boundary has 0.291 fΩ m² in r²SCAN. The dilute search set a lower form aside, since the host changed in it or the guest left. In r²SCAN and PBEsol and LAK this cell or the clean one lacks the second, refined self-consistent run, so their difference is less sure.", "r²SCAN": 0.171, "PBEsol": 0.169, "LAK": 0.174}, {"member": "Ru in place of Ni", "note": "The clean boundary has 0.291 fΩ m² in r²SCAN. In r²SCAN and PBEsol and LAK this cell or the clean one lacks the second, refined self-consistent run, so their difference is less sure.", "r²SCAN": 0.1, "PBEsol": 0.097, "LAK": 0.105}, {"member": "S in place of Al", "note": "The clean boundary has 0.291 fΩ m² in r²SCAN. In r²SCAN and PBEsol and LAK this cell or the clean one lacks the second, refined self-consistent run, so their difference is less sure.", "r²SCAN": 0.173, "PBEsol": 0.17, "LAK": 0.176}, {"member": "S in place of Ni", "note": "The clean boundary has 0.291 fΩ m² in r²SCAN. In r²SCAN and PBEsol and LAK this cell or the clean one lacks the second, refined self-consistent run, so their difference is less sure.", "r²SCAN": 0.248, "PBEsol": 0.241, "LAK": 0.255}, {"member": "Si in place of Al", "note": "The clean boundary has 0.291 fΩ m² in r²SCAN. In r²SCAN and PBEsol and LAK this cell or the clean one lacks the second, refined self-consistent run, so their difference is less sure.", "r²SCAN": 0.024, "PBEsol": 0.024, "LAK": 0.023}, {"member": "Si in place of Ni", "note": "The clean boundary has 0.291 fΩ m² in r²SCAN. In r²SCAN and PBEsol and LAK this cell or the clean one lacks the second, refined self-consistent run, so their difference is less sure.", "r²SCAN": 0.074, "PBEsol": 0.071, "LAK": 0.074}, {"member": "Sn in place of Al", "note": "The clean boundary has 0.291 fΩ m² in r²SCAN. In r²SCAN and PBEsol and LAK this cell or the clean one lacks the second, refined self-consistent run, so their difference is less sure.", "r²SCAN": 0.021, "PBEsol": 0.021, "LAK": 0.02}, {"member": "Sn in place of Ni", "note": "The clean boundary has 0.291 fΩ m² in r²SCAN. In r²SCAN and PBEsol and LAK this cell or the clean one lacks the second, refined self-consistent run, so their difference is less sure.", "r²SCAN": 0.061, "PBEsol": 0.058, "LAK": 0.063}, {"member": "Ta in place of Al", "note": "The clean boundary has 0.291 fΩ m² in r²SCAN. In r²SCAN and PBEsol and LAK this cell or the clean one lacks the second, refined self-consistent run, so their difference is less sure.", "r²SCAN": 0.188, "PBEsol": 0.194, "LAK": 0.176}, {"member": "Ta in place of Ni", "note": "The clean boundary has 0.291 fΩ m² in r²SCAN. In r²SCAN and PBEsol and LAK this cell or the clean one lacks the second, refined self-consistent run, so their difference is less sure.", "r²SCAN": 0.349, "PBEsol": 0.349, "LAK": 0.347}, {"member": "Ti in place of Al", "note": "The clean boundary has 0.291 fΩ m² in r²SCAN. In r²SCAN and PBEsol and LAK this cell or the clean one lacks the second, refined self-consistent run, so their difference is less sure.", "r²SCAN": 0.13, "PBEsol": 0.136, "LAK": 0.123}, {"member": "Ti in place of Ni", "note": "The clean boundary has 0.291 fΩ m² in r²SCAN. In r²SCAN and PBEsol and LAK this cell or the clean one lacks the second, refined self-consistent run, so their difference is less sure.", "r²SCAN": 0.343, "PBEsol": 0.338, "LAK": 0.345}, {"member": "W in place of Al", "note": "The clean boundary has 0.291 fΩ m² in r²SCAN. In r²SCAN and PBEsol and LAK this cell or the clean one lacks the second, refined self-consistent run, so their difference is less sure.", "r²SCAN": 0.29, "PBEsol": 0.301, "LAK": 0.274}, {"member": "W in place of Ni", "note": "The clean boundary has 0.291 fΩ m² in r²SCAN. In r²SCAN and PBEsol and LAK this cell or the clean one lacks the second, refined self-consistent run, so their difference is less sure.", "r²SCAN": 0.328, "PBEsol": 0.326, "LAK": 0.331}, {"member": "Zn in place of Al", "note": "The clean boundary has 0.291 fΩ m² in r²SCAN. In r²SCAN and PBEsol and LAK this cell or the clean one lacks the second, refined self-consistent run, so their difference is less sure.", "r²SCAN": 0.003, "PBEsol": 0.004, "LAK": 0.003}, {"member": "Zn in place of Ni", "note": "The clean boundary has 0.291 fΩ m² in r²SCAN. In r²SCAN and PBEsol and LAK this cell or the clean one lacks the second, refined self-consistent run, so their difference is less sure.", "r²SCAN": 0.019, "PBEsol": 0.018, "LAK": 0.02}], "agreement": {"margin": 0.0087, "PBEsol against r²SCAN": {"on_each_member's_sign": {"agree": 37, "disagree": 0, "too_close_to_tell": 3}, "on_each_pair's_order": {"agree": 715, "disagree": 11, "too_close_to_tell": 54}, "mean_difference": 0.00075, "mean_absolute_difference_as_percent_of_the_mean_size": 5.3, "mean_absolute_difference_in_changes_between_members_as_percent_of_their_mean_size": 9.4}, "LAK against r²SCAN": {"on_each_member's_sign": {"agree": 33, "disagree": 0, "too_close_to_tell": 3}, "on_each_pair's_order": {"agree": 591, "disagree": 0, "too_close_to_tell": 39}, "mean_difference": 0.000528, "mean_absolute_difference_as_percent_of_the_mean_size": 3.1, "mean_absolute_difference_in_changes_between_members_as_percent_of_their_mean_size": 4.9}, "LDA against r²SCAN": {"on_each_member's_sign": {"agree": 4, "disagree": 0}, "on_each_pair's_order": {"agree": 4, "disagree": 2}, "mean_difference": 0.0205, "mean_absolute_difference_as_percent_of_the_mean_size": 51.2, "mean_absolute_difference_in_changes_between_members_as_percent_of_their_mean_size": 112.8}}}, {"quantity": "the added specific resistance at 2.49 guests per nm², in fΩ m²", "methods_and_checks": [{"for": ["Ag in place of Al", "Ag in place of Ni", "Al in place of Ni", "B as an interstitial", "C as an interstitial", "Cl in place of Al", "Cl in place of Ni", "Cu in place of Al", "Cu in place of Ni", "F as an interstitial", "H as an interstitial", "Mg in place of Al", "Mg in place of Ni", "Mo in place of Al", "Mo in place of Ni", "N as an interstitial", "Ni in place of Al", "O as an interstitial", "P in place of Al", "P in place of Ni", "Ru in place of Al", "Ru in place of Ni", "S in place of Al", "S in place of Ni", "Si in place of Al", "Si in place of Ni", "Sn in place of Al", "Sn in place of Ni", "Ta in place of Al", "Ta in place of Ni", "Ti in place of Al", "Ti in place of Ni", "W in place of Al", "W in place of Ni", "Zn in place of Al", "Zn in place of Ni"], "about": "Landauer transmission from plane-wave DFT, in r²SCAN, PBEsol and LAK (the meta-GGA of Lebeda, Aschebrock and Kümmel), across one flat, ordered boundary that r²SCAN relaxed from potentials' proposals. The resistance leaves out the perfect crystals' ballistic one. We found no usable measurement of what a known amount of an impurity adds to a boundary's resistance. On elemental metals' clean boundaries this method missed its lab check, as in earlier studies, since real polycrystals resisted up to several times as much. The guests are an ordered array, relaxed from the lowest site that a dilute search found."}, {"for": ["Co in place of Al", "Co in place of Ni", "Mn in place of Al", "Mn in place of Ni"], "about": "The resistance leaves out the perfect crystals' ballistic one. We found no usable measurement of what a known amount of an impurity adds to a boundary's resistance. On elemental metals' clean boundaries this method missed its lab check, as in earlier studies, since real polycrystals resisted up to several times as much. The guests are an ordered array, relaxed from the lowest site that a dilute search found."}], "members": [{"member": "Ag in place of Al", "note": "The clean boundary has 0.291 fΩ m² in r²SCAN. In r²SCAN and PBEsol and LAK this cell or the clean one lacks the second, refined self-consistent run, so their difference is less sure.", "r²SCAN": 0.043, "PBEsol": 0.043, "LAK": 0.045}, {"member": "Ag in place of Ni", "note": "The clean boundary has 0.291 fΩ m² in r²SCAN. In r²SCAN and PBEsol and LAK this cell or the clean one lacks the second, refined self-consistent run, so their difference is less sure.", "r²SCAN": 0.01, "PBEsol": 0.009, "LAK": 0.01}, {"member": "Al in place of Ni", "note": "The clean boundary has 0.291 fΩ m² in r²SCAN. In r²SCAN and PBEsol and LAK this cell or the clean one lacks the second, refined self-consistent run, so their difference is less sure.", "r²SCAN": 0.068, "PBEsol": 0.062, "LAK": 0.069}, {"member": "B as an interstitial", "note": "The clean boundary has 0.291 fΩ m² in r²SCAN. In r²SCAN and PBEsol and LAK this cell or the clean one lacks the second, refined self-consistent run, so their difference is less sure.", "r²SCAN": 0.163, "PBEsol": 0.162, "LAK": 0.162}, {"member": "C as an interstitial", "note": "The clean boundary has 0.29 fΩ m² in r²SCAN.", "r²SCAN": 0.22, "PBEsol": 0.222, "LAK": 0.215}, {"member": "Cl in place of Al", "note": "The clean boundary has 0.291 fΩ m² in r²SCAN. In r²SCAN and PBEsol and LAK this cell or the clean one lacks the second, refined self-consistent run, so their difference is less sure.", "r²SCAN": 0.304, "PBEsol": 0.302, "LAK": 0.3}, {"member": "Cl in place of Ni", "note": "The clean boundary has 0.29 fΩ m² in r²SCAN. From its start at the searched site the grains slid by 0.3 Å, and neighbours' distances changed by up to 0.6 Å. So the boundary has changed its form, and the added resistance includes that.", "r²SCAN": 0.505, "PBEsol": 0.485, "LAK": 0.52}, {"member": "Co in place of Al", "r²SCAN": 0.097, "PBEsol": 0.197, "LDA": 0.181}, {"member": "Co in place of Ni", "r²SCAN": 0.127, "PBEsol": 0.074, "LDA": 0.072}, {"member": "Cu in place of Al", "note": "The clean boundary has 0.291 fΩ m² in r²SCAN. In r²SCAN and PBEsol and LAK this cell or the clean one lacks the second, refined self-consistent run, so their difference is less sure.", "r²SCAN": 0.045, "PBEsol": 0.045, "LAK": 0.046}, {"member": "Cu in place of Ni", "note": "The clean boundary has 0.291 fΩ m² in r²SCAN. In r²SCAN and PBEsol and LAK this cell or the clean one lacks the second, refined self-consistent run, so their difference is less sure.", "r²SCAN": 0.011, "PBEsol": 0.01, "LAK": 0.011}, {"member": "F as an interstitial", "note": "The clean boundary has 0.291 fΩ m² in r²SCAN. From its start at the searched site the grains slid by 0.0 Å, and neighbours' distances changed by up to 1.1 Å. So the boundary has changed its form, and the added resistance includes that. In r²SCAN and PBEsol and LAK this cell or the clean one lacks the second, refined self-consistent run, so their difference is less sure.", "r²SCAN": 0.149, "PBEsol": 0.138, "LAK": 0.158}, {"member": "H as an interstitial", "note": "The clean boundary has 0.29 fΩ m² in r²SCAN.", "r²SCAN": 0.024, "PBEsol": 0.024, "LAK": 0.021}, {"member": "Mg in place of Al", "note": "The clean boundary has 0.291 fΩ m² in r²SCAN. In r²SCAN and PBEsol and LAK this cell or the clean one lacks the second, refined self-consistent run, so their difference is less sure.", "r²SCAN": 0.027, "PBEsol": 0.026, "LAK": 0.028}, {"member": "Mg in place of Ni", "note": "The clean boundary has 0.291 fΩ m² in r²SCAN. In r²SCAN and PBEsol and LAK this cell or the clean one lacks the second, refined self-consistent run, so their difference is less sure.", "r²SCAN": 0.068, "PBEsol": 0.062, "LAK": 0.071}, {"member": "Mn in place of Al", "r²SCAN": 0.081, "PBEsol": 0.134, "LDA": 0.152}, {"member": "Mn in place of Ni", "r²SCAN": 0.176, "PBEsol": 0.219, "LDA": 0.249}, {"member": "Mo in place of Al", "note": "The clean boundary has 0.291 fΩ m² in r²SCAN. In r²SCAN and PBEsol and LAK this cell or the clean one lacks the second, refined self-consistent run, so their difference is less sure.", "r²SCAN": 0.542, "PBEsol": 0.568, "LAK": 0.508}, {"member": "Mo in place of Ni", "note": "The clean boundary has 0.291 fΩ m² in r²SCAN. In r²SCAN and PBEsol and LAK this cell or the clean one lacks the second, refined self-consistent run, so their difference is less sure.", "r²SCAN": 0.441, "PBEsol": 0.432, "LAK": 0.453}, {"member": "N as an interstitial", "note": "The clean boundary has 0.29 fΩ m² in r²SCAN.", "r²SCAN": 0.403, "PBEsol": 0.404, "LAK": 0.401}, {"member": "Ni in place of Al", "note": "The clean boundary has 0.291 fΩ m² in r²SCAN. In r²SCAN and PBEsol and LAK this cell or the clean one lacks the second, refined self-consistent run, so their difference is less sure.", "r²SCAN": 0.073, "PBEsol": 0.071, "LAK": 0.077}, {"member": "O as an interstitial", "note": "The clean boundary has 0.29 fΩ m² in r²SCAN.", "r²SCAN": 0.264, "PBEsol": 0.248, "LAK": 0.277}, {"member": "P in place of Al", "note": "The clean boundary has 0.291 fΩ m² in r²SCAN. In r²SCAN and PBEsol and LAK this cell or the clean one lacks the second, refined self-consistent run, so their difference is less sure.", "r²SCAN": 0.134, "PBEsol": 0.135, "LAK": 0.129}, {"member": "P in place of Ni", "note": "The clean boundary has 0.291 fΩ m² in r²SCAN. In r²SCAN and PBEsol and LAK this cell or the clean one lacks the second, refined self-consistent run, so their difference is less sure.", "r²SCAN": 0.45, "PBEsol": 0.428, "LAK": 0.463}, {"member": "Ru in place of Al", "note": "The clean boundary has 0.291 fΩ m² in r²SCAN. The dilute search set a lower form aside, since the host changed in it or the guest left. From its start at the searched site the grains slid by 0.7 Å, and neighbours' distances changed by up to 0.4 Å. So the boundary has changed its form, and the added resistance includes that. In r²SCAN and PBEsol and LAK this cell or the clean one lacks the second, refined self-consistent run, so their difference is less sure.", "r²SCAN": 0.245, "PBEsol": 0.249, "LAK": 0.235}, {"member": "Ru in place of Ni", "note": "The clean boundary has 0.291 fΩ m² in r²SCAN. In r²SCAN and PBEsol and LAK this cell or the clean one lacks the second, refined self-consistent run, so their difference is less sure.", "r²SCAN": 0.179, "PBEsol": 0.177, "LAK": 0.187}, {"member": "S in place of Al", "note": "The clean boundary has 0.291 fΩ m² in r²SCAN. In r²SCAN and PBEsol and LAK this cell or the clean one lacks the second, refined self-consistent run, so their difference is less sure.", "r²SCAN": 0.37, "PBEsol": 0.357, "LAK": 0.377}, {"member": "S in place of Ni", "note": "The clean boundary has 0.291 fΩ m² in r²SCAN. In r²SCAN and PBEsol and LAK this cell or the clean one lacks the second, refined self-consistent run, so their difference is less sure.", "r²SCAN": 0.517, "PBEsol": 0.496, "LAK": 0.532}, {"member": "Si in place of Al", "note": "The clean boundary has 0.291 fΩ m² in r²SCAN. In r²SCAN and PBEsol and LAK this cell or the clean one lacks the second, refined self-consistent run, so their difference is less sure.", "r²SCAN": 0.041, "PBEsol": 0.04, "LAK": 0.04}, {"member": "Si in place of Ni", "note": "The clean boundary has 0.291 fΩ m² in r²SCAN. From its start at the searched site the grains slid by 0.4 Å, and neighbours' distances changed by up to 0.3 Å. So the boundary has changed its form, and the added resistance includes that. In r²SCAN and PBEsol and LAK this cell or the clean one lacks the second, refined self-consistent run, so their difference is less sure.", "r²SCAN": 0.241, "PBEsol": 0.232, "LAK": 0.243}, {"member": "Sn in place of Al", "note": "The clean boundary has 0.291 fΩ m² in r²SCAN. In r²SCAN and PBEsol and LAK this cell or the clean one lacks the second, refined self-consistent run, so their difference is less sure.", "r²SCAN": 0.031, "PBEsol": 0.033, "LAK": 0.026}, {"member": "Sn in place of Ni", "note": "The clean boundary has 0.291 fΩ m² in r²SCAN. From its start at the searched site the grains slid by 0.4 Å, and neighbours' distances changed by up to 0.4 Å. So the boundary has changed its form, and the added resistance includes that. In r²SCAN and PBEsol and LAK this cell or the clean one lacks the second, refined self-consistent run, so their difference is less sure.", "r²SCAN": 0.142, "PBEsol": 0.136, "LAK": 0.143}, {"member": "Ta in place of Al", "note": "The clean boundary has 0.291 fΩ m² in r²SCAN. In r²SCAN and PBEsol and LAK this cell or the clean one lacks the second, refined self-consistent run, so their difference is less sure.", "r²SCAN": 0.371, "PBEsol": 0.375, "LAK": 0.355}, {"member": "Ta in place of Ni", "note": "The clean boundary has 0.291 fΩ m² in r²SCAN. In r²SCAN and PBEsol and LAK this cell or the clean one lacks the second, refined self-consistent run, so their difference is less sure.", "r²SCAN": 0.439, "PBEsol": 0.431, "LAK": 0.442}, {"member": "Ti in place of Al", "note": "The clean boundary has 0.291 fΩ m² in r²SCAN. In r²SCAN and PBEsol and LAK this cell or the clean one lacks the second, refined self-consistent run, so their difference is less sure.", "r²SCAN": 0.267, "PBEsol": 0.275, "LAK": 0.253}, {"member": "Ti in place of Ni", "note": "The clean boundary has 0.291 fΩ m² in r²SCAN. In r²SCAN and PBEsol and LAK this cell or the clean one lacks the second, refined self-consistent run, so their difference is less sure.", "r²SCAN": 0.4, "PBEsol": 0.385, "LAK": 0.41}, {"member": "W in place of Al", "note": "The clean boundary has 0.291 fΩ m² in r²SCAN. In r²SCAN and PBEsol and LAK this cell or the clean one lacks the second, refined self-consistent run, so their difference is less sure.", "r²SCAN": 0.526, "PBEsol": 0.543, "LAK": 0.506}, {"member": "W in place of Ni", "note": "The clean boundary has 0.291 fΩ m² in r²SCAN. In r²SCAN and PBEsol and LAK this cell or the clean one lacks the second, refined self-consistent run, so their difference is less sure.", "r²SCAN": 0.448, "PBEsol": 0.442, "LAK": 0.455}, {"member": "Zn in place of Al", "note": "The clean boundary has 0.291 fΩ m² in r²SCAN. In r²SCAN and PBEsol and LAK this cell or the clean one lacks the second, refined self-consistent run, so their difference is less sure.", "r²SCAN": 0.014, "PBEsol": 0.014, "LAK": 0.013}, {"member": "Zn in place of Ni", "note": "The clean boundary has 0.291 fΩ m² in r²SCAN. In r²SCAN and PBEsol and LAK this cell or the clean one lacks the second, refined self-consistent run, so their difference is less sure.", "r²SCAN": 0.033, "PBEsol": 0.03, "LAK": 0.034}], "agreement": {"margin": 0.0087, "PBEsol against r²SCAN": {"on_each_member's_sign": {"agree": 40, "disagree": 0}, "on_each_pair's_order": {"agree": 735, "disagree": 7, "too_close_to_tell": 38}, "mean_difference": 0.00065, "mean_absolute_difference_as_percent_of_the_mean_size": 5.7, "mean_absolute_difference_in_changes_between_members_as_percent_of_their_mean_size": 10.3}, "LAK against r²SCAN": {"on_each_member's_sign": {"agree": 36, "disagree": 0}, "on_each_pair's_order": {"agree": 599, "disagree": 4, "too_close_to_tell": 27}, "mean_difference": 0.000194, "mean_absolute_difference_as_percent_of_the_mean_size": 3.0, "mean_absolute_difference_in_changes_between_members_as_percent_of_their_mean_size": 5.1}, "LDA against r²SCAN": {"on_each_member's_sign": {"agree": 4, "disagree": 0}, "on_each_pair's_order": {"agree": 4, "disagree": 2}, "mean_difference": 0.0432, "mean_absolute_difference_as_percent_of_the_mean_size": 58.8, "mean_absolute_difference_in_changes_between_members_as_percent_of_their_mean_size": 133.0}}}, {"quantity": "the added specific resistance at 4.98 guests per nm², in fΩ m²", "methods_and_checks": [{"for": ["Ag in place of Al", "Ag in place of Ni", "Al in place of Ni", "B as an interstitial", "C as an interstitial", "Cl in place of Al", "Cl in place of Ni", "Cu in place of Al", "Cu in place of Ni", "F as an interstitial", "H as an interstitial", "Mg in place of Al", "Mg in place of Ni", "Mo in place of Al", "Mo in place of Ni", "N as an interstitial", "Ni in place of Al", "O as an interstitial", "P in place of Al", "P in place of Ni", "Ru in place of Al", "Ru in place of Ni", "S in place of Al", "S in place of Ni", "Si in place of Al", "Si in place of Ni", "Sn in place of Al", "Sn in place of Ni", "Ta in place of Al", "Ta in place of Ni", "Ti in place of Al", "Ti in place of Ni", "W in place of Al", "W in place of Ni", "Zn in place of Al", "Zn in place of Ni"], "about": "Landauer transmission from plane-wave DFT, in r²SCAN, PBEsol and LAK (the meta-GGA of Lebeda, Aschebrock and Kümmel), across one flat, ordered boundary that r²SCAN relaxed from potentials' proposals. The resistance leaves out the perfect crystals' ballistic one. We found no usable measurement of what a known amount of an impurity adds to a boundary's resistance. On elemental metals' clean boundaries this method missed its lab check, as in earlier studies, since real polycrystals resisted up to several times as much. The guests are an ordered array, relaxed from the lowest site that a dilute search found."}, {"for": ["Co in place of Al", "Co in place of Ni", "Mn in place of Al", "Mn in place of Ni"], "about": "The resistance leaves out the perfect crystals' ballistic one. We found no usable measurement of what a known amount of an impurity adds to a boundary's resistance. On elemental metals' clean boundaries this method missed its lab check, as in earlier studies, since real polycrystals resisted up to several times as much. The guests are an ordered array, relaxed from the lowest site that a dilute search found."}], "members": [{"member": "Ag in place of Al", "note": "The clean boundary has 0.291 fΩ m² in r²SCAN. From its start at the searched site the grains slid by 0.4 Å, and neighbours' distances changed by up to 0.2 Å. So the boundary has changed its form, and the added resistance includes that. In r²SCAN and PBEsol and LAK this cell or the clean one lacks the second, refined self-consistent run, so their difference is less sure.", "r²SCAN": 0.105, "PBEsol": 0.1, "LAK": 0.114}, {"member": "Ag in place of Ni", "note": "The clean boundary has 0.291 fΩ m² in r²SCAN. From its start at the searched site the grains slid by 0.4 Å, and neighbours' distances changed by up to 0.2 Å. So the boundary has changed its form, and the added resistance includes that. In r²SCAN and PBEsol and LAK this cell or the clean one lacks the second, refined self-consistent run, so their difference is less sure.", "r²SCAN": 0.044, "PBEsol": 0.04, "LAK": 0.049}, {"member": "Al in place of Ni", "note": "The clean boundary has 0.291 fΩ m² in r²SCAN. From its start at the searched site the grains slid by 0.9 Å, and neighbours' distances changed by up to 0.5 Å. So the boundary has changed its form, and the added resistance includes that. In r²SCAN and PBEsol and LAK this cell or the clean one lacks the second, refined self-consistent run, so their difference is less sure.", "r²SCAN": 0.239, "PBEsol": 0.231, "LAK": 0.239}, {"member": "B as an interstitial", "note": "The clean boundary has 0.291 fΩ m² in r²SCAN. In r²SCAN and PBEsol and LAK this cell or the clean one lacks the second, refined self-consistent run, so their difference is less sure.", "r²SCAN": 0.33, "PBEsol": 0.322, "LAK": 0.338}, {"member": "C as an interstitial", "note": "The clean boundary has 0.29 fΩ m² in r²SCAN.", "r²SCAN": 0.504, "PBEsol": 0.502, "LAK": 0.5}, {"member": "Cl in place of Al", "note": "The clean boundary has 0.291 fΩ m² in r²SCAN. From its start at the searched site the grains slid by 0.4 Å, and neighbours' distances changed by up to 0.5 Å. So the boundary has changed its form, and the added resistance includes that. In r²SCAN and PBEsol and LAK this cell or the clean one lacks the second, refined self-consistent run, so their difference is less sure.", "r²SCAN": 0.906, "PBEsol": 0.854, "LAK": 0.931}, {"member": "Cl in place of Ni", "note": "The clean boundary has 0.29 fΩ m² in r²SCAN.", "r²SCAN": 1.01, "PBEsol": 0.941, "LAK": 1.07}, {"member": "Co in place of Al", "r²SCAN": 0.197, "PBEsol": 0.439, "LDA": 0.457}, {"member": "Co in place of Ni", "r²SCAN": 0.299, "PBEsol": 0.185, "LDA": 0.181}, {"member": "Cu in place of Al", "note": "The clean boundary has 0.291 fΩ m² in r²SCAN. In r²SCAN and PBEsol and LAK this cell or the clean one lacks the second, refined self-consistent run, so their difference is less sure.", "r²SCAN": 0.124, "PBEsol": 0.119, "LAK": 0.131}, {"member": "Cu in place of Ni", "note": "The clean boundary has 0.291 fΩ m² in r²SCAN. In r²SCAN and PBEsol and LAK this cell or the clean one lacks the second, refined self-consistent run, so their difference is less sure.", "r²SCAN": 0.032, "PBEsol": 0.028, "LAK": 0.035}, {"member": "F as an interstitial", "note": "The clean boundary has 0.291 fΩ m² in r²SCAN. From its start at the searched site the grains slid by 0.6 Å, and neighbours' distances changed by up to 1.3 Å. So the boundary has changed its form, and the added resistance includes that. In r²SCAN and PBEsol and LAK this cell or the clean one lacks the second, refined self-consistent run, so their difference is less sure.", "r²SCAN": 0.76, "PBEsol": 0.716, "LAK": 0.806}, {"member": "H as an interstitial", "note": "The clean boundary has 0.29 fΩ m² in r²SCAN.", "r²SCAN": 0.062, "PBEsol": 0.063, "LAK": 0.057}, {"member": "Mg in place of Al", "note": "The clean boundary has 0.291 fΩ m² in r²SCAN. In r²SCAN and PBEsol and LAK this cell or the clean one lacks the second, refined self-consistent run, so their difference is less sure.", "r²SCAN": 0.081, "PBEsol": 0.078, "LAK": 0.087}, {"member": "Mg in place of Ni", "note": "The clean boundary has 0.291 fΩ m² in r²SCAN. From its start at the searched site the grains slid by 0.6 Å, and neighbours' distances changed by up to 0.3 Å. So the boundary has changed its form, and the added resistance includes that. In r²SCAN and PBEsol and LAK this cell or the clean one lacks the second, refined self-consistent run, so their difference is less sure.", "r²SCAN": 0.131, "PBEsol": 0.114, "LAK": 0.142}, {"member": "Mn in place of Al", "r²SCAN": 0.155, "PBEsol": 0.25, "LDA": 0.289}, {"member": "Mn in place of Ni", "r²SCAN": 0.344, "PBEsol": 0.401, "LDA": 0.448}, {"member": "Mo in place of Al", "note": "The clean boundary has 0.291 fΩ m² in r²SCAN. In r²SCAN and PBEsol and LAK this cell or the clean one lacks the second, refined self-consistent run, so their difference is less sure.", "r²SCAN": 1.03, "PBEsol": 1.05, "LAK": 0.978}, {"member": "Mo in place of Ni", "note": "The clean boundary has 0.291 fΩ m² in r²SCAN. In r²SCAN and PBEsol and LAK this cell or the clean one lacks the second, refined self-consistent run, so their difference is less sure.", "r²SCAN": 0.819, "PBEsol": 0.807, "LAK": 0.8}, {"member": "N as an interstitial", "note": "The clean boundary has 0.29 fΩ m² in r²SCAN.", "r²SCAN": 0.639, "PBEsol": 0.645, "LAK": 0.646}, {"member": "Ni in place of Al", "note": "The clean boundary has 0.291 fΩ m² in r²SCAN. From its start at the searched site the grains slid by 0.7 Å, and neighbours' distances changed by up to 0.5 Å. So the boundary has changed its form, and the added resistance includes that. In r²SCAN and PBEsol and LAK this cell or the clean one lacks the second, refined self-consistent run, so their difference is less sure.", "r²SCAN": 0.203, "PBEsol": 0.198, "LAK": 0.215}, {"member": "O as an interstitial", "note": "The clean boundary has 0.29 fΩ m² in r²SCAN.", "r²SCAN": 0.61, "PBEsol": 0.588, "LAK": 0.625}, {"member": "P in place of Al", "note": "The clean boundary has 0.291 fΩ m² in r²SCAN. In r²SCAN and PBEsol and LAK this cell or the clean one lacks the second, refined self-consistent run, so their difference is less sure.", "r²SCAN": 0.283, "PBEsol": 0.282, "LAK": 0.283}, {"member": "P in place of Ni", "note": "The clean boundary has 0.291 fΩ m² in r²SCAN. From its start at the searched site the grains slid by 0.4 Å, and neighbours' distances changed by up to 0.4 Å. So the boundary has changed its form, and the added resistance includes that. In r²SCAN and PBEsol and LAK this cell or the clean one lacks the second, refined self-consistent run, so their difference is less sure.", "r²SCAN": 0.985, "PBEsol": 0.925, "LAK": 1.03}, {"member": "Ru in place of Al", "note": "The clean boundary has 0.291 fΩ m² in r²SCAN. The dilute search set a lower form aside, since the host changed in it or the guest left. From its start at the searched site the grains slid by 1.1 Å, and neighbours' distances changed by up to 0.5 Å. So the boundary has changed its form, and the added resistance includes that. In r²SCAN and PBEsol and LAK this cell or the clean one lacks the second, refined self-consistent run, so their difference is less sure.", "r²SCAN": 0.732, "PBEsol": 0.724, "LAK": 0.734}, {"member": "Ru in place of Ni", "note": "The clean boundary has 0.291 fΩ m² in r²SCAN. In r²SCAN and PBEsol and LAK this cell or the clean one lacks the second, refined self-consistent run, so their difference is less sure.", "r²SCAN": 0.376, "PBEsol": 0.374, "LAK": 0.384}, {"member": "S in place of Al", "note": "The clean boundary has 0.291 fΩ m² in r²SCAN. From its start at the searched site the grains slid by 0.1 Å, and neighbours' distances changed by up to 1.0 Å. So the boundary has changed its form, and the added resistance includes that. In r²SCAN and PBEsol and LAK this cell or the clean one lacks the second, refined self-consistent run, so their difference is less sure.", "r²SCAN": 0.714, "PBEsol": 0.698, "LAK": 0.725}, {"member": "S in place of Ni", "note": "The clean boundary has 0.291 fΩ m² in r²SCAN. In r²SCAN and PBEsol and LAK this cell or the clean one lacks the second, refined self-consistent run, so their difference is less sure.", "r²SCAN": 1.51, "PBEsol": 1.41, "LAK": 1.58}, {"member": "Si in place of Al", "note": "The clean boundary has 0.291 fΩ m² in r²SCAN. In r²SCAN and PBEsol and LAK this cell or the clean one lacks the second, refined self-consistent run, so their difference is less sure.", "r²SCAN": 0.096, "PBEsol": 0.092, "LAK": 0.097}, {"member": "Si in place of Ni", "note": "The clean boundary has 0.291 fΩ m² in r²SCAN. From its start at the searched site the grains slid by 0.5 Å, and neighbours' distances changed by up to 0.5 Å. So the boundary has changed its form, and the added resistance includes that. In r²SCAN and PBEsol and LAK this cell or the clean one lacks the second, refined self-consistent run, so their difference is less sure.", "r²SCAN": 0.527, "PBEsol": 0.493, "LAK": 0.549}, {"member": "Sn in place of Al", "note": "The clean boundary has 0.291 fΩ m² in r²SCAN. In r²SCAN and PBEsol and LAK this cell or the clean one lacks the second, refined self-consistent run, so their difference is less sure.", "r²SCAN": 0.047, "PBEsol": 0.05, "LAK": 0.038}, {"member": "Sn in place of Ni", "note": "The clean boundary has 0.291 fΩ m² in r²SCAN. From its start at the searched site the grains slid by 2.2 Å, and neighbours' distances changed by up to 2.2 Å. So the boundary has changed its form, and the added resistance includes that. In r²SCAN and PBEsol and LAK this cell or the clean one lacks the second, refined self-consistent run, so their difference is less sure.", "r²SCAN": 0.429, "PBEsol": 0.391, "LAK": 0.445}, {"member": "Ta in place of Al", "note": "The clean boundary has 0.291 fΩ m² in r²SCAN. In r²SCAN and PBEsol and LAK this cell or the clean one lacks the second, refined self-consistent run, so their difference is less sure.", "r²SCAN": 0.795, "PBEsol": 0.805, "LAK": 0.77}, {"member": "Ta in place of Ni", "note": "The clean boundary has 0.291 fΩ m² in r²SCAN. In r²SCAN and PBEsol and LAK this cell or the clean one lacks the second, refined self-consistent run, so their difference is less sure.", "r²SCAN": 0.935, "PBEsol": 0.922, "LAK": 0.928}, {"member": "Ti in place of Al", "note": "The clean boundary has 0.291 fΩ m² in r²SCAN. In r²SCAN and PBEsol and LAK this cell or the clean one lacks the second, refined self-consistent run, so their difference is less sure.", "r²SCAN": 0.487, "PBEsol": 0.505, "LAK": 0.467}, {"member": "Ti in place of Ni", "note": "The clean boundary has 0.291 fΩ m² in r²SCAN. In r²SCAN and PBEsol and LAK this cell or the clean one lacks the second, refined self-consistent run, so their difference is less sure.", "r²SCAN": 1.09, "PBEsol": 1.08, "LAK": 1.09}, {"member": "W in place of Al", "note": "The clean boundary has 0.291 fΩ m² in r²SCAN. From its start at the searched site the grains slid by 0.4 Å, and neighbours' distances changed by up to 0.3 Å. So the boundary has changed its form, and the added resistance includes that. In r²SCAN and PBEsol and LAK this cell or the clean one lacks the second, refined self-consistent run, so their difference is less sure.", "r²SCAN": 1.12, "PBEsol": 1.16, "LAK": 1.08}, {"member": "W in place of Ni", "note": "The clean boundary has 0.291 fΩ m² in r²SCAN. In r²SCAN and PBEsol and LAK this cell or the clean one lacks the second, refined self-consistent run, so their difference is less sure.", "r²SCAN": 0.862, "PBEsol": 0.842, "LAK": 0.856}, {"member": "Zn in place of Al", "note": "The clean boundary has 0.291 fΩ m² in r²SCAN. In r²SCAN and PBEsol and LAK this cell or the clean one lacks the second, refined self-consistent run, so their difference is less sure.", "r²SCAN": 0.051, "PBEsol": 0.052, "LAK": 0.052}, {"member": "Zn in place of Ni", "note": "The clean boundary has 0.291 fΩ m² in r²SCAN. In r²SCAN and PBEsol and LAK this cell or the clean one lacks the second, refined self-consistent run, so their difference is less sure.", "r²SCAN": 0.096, "PBEsol": 0.089, "LAK": 0.101}], "agreement": {"margin": 0.0087, "PBEsol against r²SCAN": {"on_each_member's_sign": {"agree": 40, "disagree": 0}, "on_each_pair's_order": {"agree": 752, "disagree": 17, "too_close_to_tell": 11}, "mean_difference": -0.00485, "mean_absolute_difference_as_percent_of_the_mean_size": 6.0, "mean_absolute_difference_in_changes_between_members_as_percent_of_their_mean_size": 10.8}, "LAK against r²SCAN": {"on_each_member's_sign": {"agree": 36, "disagree": 0}, "on_each_pair's_order": {"agree": 616, "disagree": 4, "too_close_to_tell": 10}, "mean_difference": 0.00578, "mean_absolute_difference_as_percent_of_the_mean_size": 3.1, "mean_absolute_difference_in_changes_between_members_as_percent_of_their_mean_size": 5.4}, "LDA against r²SCAN": {"on_each_member's_sign": {"agree": 4, "disagree": 0}, "on_each_pair's_order": {"agree": 3, "disagree": 3}, "mean_difference": 0.095, "mean_absolute_difference_as_percent_of_the_mean_size": 61.9, "mean_absolute_difference_in_changes_between_members_as_percent_of_their_mean_size": 174.0}}}]}